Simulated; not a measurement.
{"series": "TiI4* + H* → TiI3* + HI*, on the clean faces of conductors", "what_changes": "the face", "about": "These values are gathered from the members' own records, and the series may have further members that aren't given here. A pair of members is compared in the methods that have both. The methods disagree on it if two put it in opposite orders, each by more than any stated margin, and it's otherwise too close to tell if one is within that margin. Signs are counted likewise. A percentage is null where the mean size is within the margin. Agreement between methods doesn't show that they're right.", "quantities": [{"quantity": "the reaction's energy, in eV", "methods_and_checks": ["Plane-wave PAW DFT. rev-vdW-DF2 made the structures and vibrations, from starts that learned potentials proposed, and r²SCAN+rVV10, optB88-vdW and RPBE are single points on those structures. optB88-vdW is close kin to rev-vdW-DF2, so their agreement shows little, and RPBE has no dispersion, so it binds large fragments too weakly. A star marks what is adsorbed. Each fragment is alone in its cell on a clean face, where a film that grows is crowded and rough. Energies are electronic, with no zero-point energy unless they say so. Against 9 binding energies of H, O and small molecules on Ru, Rh and Ir, derived from measurements, the mean absolute error was 0.33 eV (29% of the mean size) in rev-vdW-DF2, 0.49 (43%) in r²SCAN+rVV10, 0.33 (29%) in optB88-vdW and 0.29 (25%) in RPBE. In rev-vdW-DF2, all of them were too strong. RPBE's error is mostly that of NH₃ and two alkanes, which it binds too weakly or not at all. In rev-vdW-DF2, 7 differences between them of over 0.2 eV (0.61 on average) were 25% off, and 100% had the right sign. So rev-vdW-DF2 missed our pass mark (0.2 eV and 25%, with differences under 50% off and 85% right in sign). Trends between faces are barely tested. No measured case had a halogen, a precursor or a large ligand, or was on Mo or a compound. In all 26 whole reactions that were checked against tabulated enthalpies (of metal halides, carbonyls and RuO₄), all four methods put the way from the gaseous precursor to the film too far uphill, by a mean 1.6 to 1.9 eV a molecule (47% to 57% of the mean size). Their spread doesn't show this error, and how it's shared among the steps is unknown."], "members": [{"member": "Al₃Ti(110)", "note": "TiI4* has a moment in r²SCAN+rVV10 that differs from rev-vdW-DF2's by over 2 μB, so that energy may include the slab's own magnetism.", "rev-vdW-DF2": 1.34, "r²SCAN+rVV10": 1.5, "optB88-vdW": 1.36, "RPBE": 1.06}, {"member": "TiN(100)", "note": "TiI4* is taken as it lands from the gas, with no full bond from its Ti to the slab. A form with one may be much lower, and may be the one in which it lands on another face. ", "rev-vdW-DF2": -0.15, "r²SCAN+rVV10": 0.19, "optB88-vdW": 0.01, "RPBE": 0.39}, {"member": "TiSi(210)", "rev-vdW-DF2": 1.0, "r²SCAN+rVV10": 0.94, "optB88-vdW": 0.95, "RPBE": 0.6}, {"member": "Ti₅Si₃(0001)", "note": "TiI4* has no spin in r²SCAN+rVV10, which would make the slab a stronger magnet. Its energy includes rev-vdW-DF2's change with spin less the clean slab's, of -0.01 eV. TiI4* had the program's warning on its electronic state: unconfirmed state. H* has no spin in r²SCAN+rVV10, which would make the slab a stronger magnet. Its energy includes rev-vdW-DF2's change with spin less the clean slab's, of -0.03 eV. H* had the program's warning on its electronic state: changed order, unconfirmed state. TiI3* has no spin in r²SCAN+rVV10, which would make the slab a stronger magnet. Its energy includes rev-vdW-DF2's change with spin less the clean slab's, of -0.06 eV. HI* has no spin in r²SCAN+rVV10, which would make the slab a stronger magnet. Its energy includes rev-vdW-DF2's change with spin less the clean slab's, of -0.01 eV. HI* had the program's warning on its electronic state: unconfirmed state.", "rev-vdW-DF2": 1.26, "r²SCAN+rVV10": 1.37, "optB88-vdW": 1.31, "RPBE": 0.96}, {"member": "γ-TiAl(110)", "note": "TiI4* is taken as it lands from the gas, with no full bond from its Ti to the slab. A form with one may be much lower, and may be the one in which it lands on another face. TiI4* has a moment, but r²SCAN+rVV10 would make the whole slab a magnet. So that method ran without spin, and its energy includes rev-vdW-DF2's change with spin, of -0.06 eV. TiI4* has a moment in RPBE that differs from rev-vdW-DF2's by over 2 μB, so that energy may include the slab's own magnetism. ", "rev-vdW-DF2": 0.27, "r²SCAN+rVV10": 0.26, "optB88-vdW": 0.41, "RPBE": 0.5}]}, {"quantity": "the barrier, as the rise from the reactants to the highest of them, the top and the products, in eV"}]}